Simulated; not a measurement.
{"step": "Si3H8* → SiH3SiH2SiH2* + H*", "covered_by": "(Cp)*, 6 in the cell, or 4.0 a nm²", "abbreviations": {"Cp": "cyclopentadienyl, C5H5"}, "face": "CoSi₂(111)", "about": "Part of a network of reactions for the thermal atomic layer deposition of CoSi2 on itself. The slab was cut from the crystal at rev-vdW-DF2's lattice (a = 5.349 Å), and is 10.7 Å thick, with its lowest 50% of atoms held and Si outermost. In rev-vdW-DF2 it had the lowest surface energy of 18 endings of 9 low-index faces that aren't polar, each in its smallest cell, at chemical potentials midway between those of the film's equilibria with its two neighbouring solids. In rev-vdW-DF2's tests of this slab with Cl, CO and an adatom, a finer k-mesh than the energies' moved an energy of adsorption by up to 0.02 eV (1.6%), a wider cell (where the site was the same) by 0.01 eV (1.2%), and more held layers by 0.09 eV (7.5%), where the percentages are of those energies' mean size.", "method": "Plane-wave PAW DFT in our DFT code. rev-vdW-DF2 made the structures and vibrations, from starts that learned potentials proposed, and r²SCAN+rVV10, optB88-vdW and RPBE are single points on those structures. optB88-vdW is close kin to rev-vdW-DF2, so their agreement shows little. RPBE has no dispersion, so it binds large fragments too weakly, to the slab and to each other. A star marks what is adsorbed. Energies are electronic, with no zero-point energy unless they say so. PET-MAD ran with D3 dispersion. The slab is Co48Si96, with its lowest 72 atoms held, in a cell of 1.49 nm² by 32.5 Å, with a dipole correction. Its k-mesh is 2×2 shifted for structures and 3×3 shifted for energies, which are extrapolated from a Gaussian smearing of 0.2 eV. Each energy had a search for lower electronic states. rev-vdW-DF2's also tested for a magnet, and the other methods have spin only where it found one. In a bond or a structure the slab's atoms are marked (s) and the layer's (l), and z is from the slab's highest atom under the layer alone. Atoms count as bonded within 1.22 times the sum of their covalent radii plus 0.1 Å, and hollows of different stacking aren't told apart. Wavenumbers are with the slab held still, so by the reduced mass the stretch of a bond to one of its atoms is too low, by up to about half where that atom is much the lighter. The layer is held still too, so the stretch of a heavy atom's bond to one of its light atoms can be several times too low. The layer's copies are spectators, and whatever the equation names is added to them. Every structure has that same count, which stay whole on the slab but are arranged anew, and its energy is taken against the layer alone, as its own search arranged it, which needn't be the lowest way. What is added can squeeze the spectators into the rest of a small cell, which can cost more than on a wide face at this coverage. Only a metal atom that is added, bare or in a complex, may bond to spectators, and not if one of its ligands is their like. Any other bond to one counts as another species, and so as another step. Whether such a layer would form, or last at a process's temperature, isn't tested here. Each reactant and product is at its lowest found, in a cell of its own with the whole layer. But Si3H8* was sought by landing the free molecule, so a lower form may lie behind a barrier. A path may pass through such a form, and the values still count from the given one.", "the_layer_alone_in_rev-vdW-DF2": {"copies_by_their_bonds": {"C to 1 Si": 3, "C to 1 Co; C to 1 Si (×2)": 1, "C to 1 Co; C to 1 Co and 1 Si; C to 1 Si": 1, "C to 1 Co and 1 Si (×4); C to 1 Si": 1}}, "search": "The learned potential PET-MAD began 18 scans and 40 guesses with the bonds half made, tried tops in 112 further arrangements of the spectators, and refined the lowest. DFT tried 2 of its lowest paths, and a lower one may exist. Moves between sites, of the spectators too, are taken to be faster than the step.", "known_errors": ["Against 15 barriers of small molecules on Ru, Rh, Ir and NiAl, derived from measurements (three are those of functionals that match molecular beams, one of them RPBE), the mean absolute error was 0.41 eV (46% of the mean size) in rev-vdW-DF2, 0.50 (55%) in r²SCAN+rVV10, 0.35 (39%) in optB88-vdW and 0.16 (18%) in RPBE. On average rev-vdW-DF2 put the 7 from the gas 0.56 eV (77%) too low, the 5 splittings on the surface 0.29 eV (31%) too low and the 3 recombinations 0.28 eV (22%) too high. In rev-vdW-DF2, 29 differences between them of over 0.2 eV (0.87 on average) were 58% off, and 86% had the right sign. So rev-vdW-DF2 missed our pass mark (0.2 eV and 25%, with differences under 50% off and 85% right in sign). RPBE met it. Trends between faces are barely tested. No measured case had a halogen, a precursor or a large ligand, or was on Mo or a silicide.", "That check is of clean faces. Among spectators only two values were checked, water's binding among O on Ru and CO's barrier to burning among O on Rh (with 0.44 of a layer, against the measured 0.5), and the mean absolute error was 0.18 eV (20% of the mean size) in rev-vdW-DF2, 0.33 (37%) in r²SCAN+rVV10, 0.18 (21%) in optB88-vdW and 0.27 (30%) in RPBE. These are too few for a pass.", "A lower arrangement may exist. A fragment that is no step's reactant has seldom had such a start.", "Of 161 random states and tops on covered faces, a search twice as long from another seed found one lower by over 0.1 eV for 29 (18%), by 1.12 eV at most, and only a higher one for 25. It found one for 1 of the 2 that had none.", "In 14 random cases with no spin in the narrower cells, VASP's r²SCAN+rVV10 gave the saddles' heights over their two ends within 0.008 eV of this program's on average (1.0% of their mean size), and 0.04 eV at worst."], "outcome": "The top is a saddle that was converged on DFT's forces, with a negative curvature along its mode. DFT relaxations from its two sides gave the structures before and after it. Those could stop at 0.05 eV/Å, so either may be a shelf and no true minimum.", "top_above_the_reactants_eV": {"covered": {"rev-vdW-DF2": 1.27, "r²SCAN+rVV10": 1.33, "optB88-vdW": 1.35, "RPBE": 2.01, "range": "0.74 eV, 50% of their mean size (0.08 eV without RPBE)"}, "clean": {"rev-vdW-DF2": 0.32, "r²SCAN+rVV10": 0.22, "optB88-vdW": 0.37, "RPBE": 0.37}}, "top_above_the_free_molecule_eV": {"covered": {"rev-vdW-DF2": 0.67, "r²SCAN+rVV10": 0.65, "optB88-vdW": 0.61, "RPBE": 2.3, "range": "1.69 eV, 160% of their mean size (0.06 eV without RPBE)", "signs": "agree"}, "clean": {"rev-vdW-DF2": -0.2, "r²SCAN+rVV10": -0.28, "optB88-vdW": -0.26, "RPBE": 0.66}}, "top_above_the_products_eV": {"covered": {"rev-vdW-DF2": 1.57, "r²SCAN+rVV10": 1.68, "optB88-vdW": 1.66, "RPBE": 1.35, "range": "0.33 eV, 21% of their mean size (0.11 eV without RPBE)"}, "clean": {"rev-vdW-DF2": 1.35, "r²SCAN+rVV10": 1.53, "optB88-vdW": 1.21, "RPBE": 1.21}}, "reaction_energy_eV": {"covered": {"r²SCAN+rVV10": -0.35, "optB88-vdW": -0.31, "RPBE": 0.65, "signs": "differ, but only by RPBE's"}, "clean": {"rev-vdW-DF2": -1.03, "r²SCAN+rVV10": -1.3, "optB88-vdW": -0.84, "RPBE": -0.84}}, "rise_of_the_top_from_the_clean_face_eV": {"rev-vdW-DF2": 0.87, "r²SCAN+rVV10": 0.93, "optB88-vdW": 0.87, "RPBE": 1.64, "range": "0.77 eV, 71% of their mean size (0.06 eV without RPBE)", "signs": "agree"}, "rates": {"about": "By transition-state theory, at kT/h over the highest in free energy of the top and the two sides, with no tunnelling, diffusion or count of equivalent paths. Where two fragments meet, a constant is per site, and is to be multiplied by both coverages. The adsorbate's atoms vibrate harmonically on a rigid slab, with imaginary modes and those under 50 cm⁻¹ raised to that, which understates the entropy of what is loosely bound. They leave out the layer's own vibrations and the entropy of its arrangements.", "°C": [200, 300, 400], "forward": {"rev-vdW-DF2_zero_point_change_to_the_top_eV": -0.12, "rev-vdW-DF2_prefactor_over_the_top_at_300_°C_per_s": "4.3e+11", "log10_rate_constant_per_s": {"rev-vdW-DF2": [-0.7, 1.5, 3.1], "r²SCAN+rVV10": [-1.3, 1.0, 2.6], "optB88-vdW": [-1.5, 0.8, 2.5], "RPBE": [-8.5, -5.0, -2.4], "range": [7.8, 6.5, 5.5], "range_without_RPBE": [0.8, 0.7, 0.6]}}, "backward": {"rev-vdW-DF2_zero_point_change_to_the_top_eV": -0.11, "rev-vdW-DF2_prefactor_over_the_top_at_300_°C_per_s": "2.3e+13", "log10_rate_constant_per_s": {"rev-vdW-DF2": [-2.3, 0.5, 2.5], "r²SCAN+rVV10": [-3.5, -0.5, 1.6], "optB88-vdW": [-3.3, -0.3, 1.8], "RPBE": [0.0, 2.4, 4.1], "range": [3.5, 2.9, 2.5], "range_without_RPBE": [1.2, 1.0, 0.9]}}, "from_the_gas": {"about": "Of an ideal gas that is trapped at every collision, and then either leaves or takes this step, on 15 sites a nm². It assumes a free way to where the path begins, which may be a ready hole in the layer, so the real chance may be orders of magnitude lower.", "collisions_per_site_and_s_at_10_Pa": [8400.0, 7600.0, 7000.0], "log10_chance_per_collision_if_the_way_in_is_free": {"rev-vdW-DF2": [-11.4, -10.2, -9.2], "r²SCAN+rVV10": [-11.3, -10.0, -9.1], "optB88-vdW": [-10.9, -9.7, -8.8], "RPBE": [-28.8, -24.5, -21.5], "range": [17.9, 14.8, 12.7], "range_without_RPBE": [0.5, 0.5, 0.4]}}}, "in_rev-vdW-DF2": {"apart": {"Si3H8*": "it lies clear of the slab", "H*": "H to 1 Co and 1 Si", "SiH3SiH2SiH2*": "Si to 1 Co and 2 Si"}, "along_the_path": {"before": {"eV_against_the_top_on_the_structures_mesh": -1.09, "parting_Si1–H3_Å": 1.5, "bonded": "it lies clear of the slab"}, "top": {"eV_against_the_top_on_the_structures_mesh": 0.0, "parting_Si1–H3_Å": 1.86, "bonded": "H to 1 Co"}, "after": {"eV_against_the_top_on_the_structures_mesh": -0.97, "parting_Si1–H3_Å": 2.86, "bonded": "Si to 1 Si; H to 1 Co and 1 Si"}}, "at_the_top": {"bonds_to_the_slab_Å": {"H3–Co(s)": [1.75]}, "own_bonds_Å": {"Si1–H2": 1.49, "Si1–H3": 1.86, "Si1–H4": 1.5, "Si1–Si5": 2.38, "Si5–H6": 1.5, "Si5–H7": 1.5, "Si5–Si8": 2.34, "Si8–H9": 1.49, "Si8–H10": 1.49, "Si8–H11": 1.5}, "bader_charge_e": -0.17, "bader_charges_e": {"Si1": 1.39, "Si5": 1.24, "Si8": 1.98}, "work_function_eV": {"the_layer_alone": 4.06, "with_it": 4.2}, "wavenumbers_cm-1": "634i 43 69 81 86 106 161 174 199 320 342 373 443 450 458 549 571 662 695 722 794 843 882 905 912 921 2077 2091 2131 2140 2162 2178 2190", "to_the_nearest_spectators_Å": ["H2–H(l) 2.12", "Si1–H(l) 2.47", "Si1–H(l) 2.73"], "structure_Å": "Si1 0.00 0.00 2.54; H2 -0.70 1.29 2.29; H3 0.67 -0.54 0.89; H4 1.34 0.42 3.09; Si5 -1.05 -1.00 4.43; H6 -1.31 0.14 5.38; H7 -2.38 -1.57 4.06; Si8 0.03 -2.67 5.67; H9 0.22 -3.91 4.87; H10 1.33 -2.21 6.24; H11 -0.90 -2.98 6.80; Co(s) 1.09 -0.81 -0.78; H(l) -2.11 2.87 2.15; H(l) -0.99 -2.11 1.72; H(l) 1.36 2.26 1.85"}}, "notes": ["Some of the clean face's values are from a cell of another width.", "On the clean face, the saddle's mode hardly changes the reacting Si–H distance, so it's mainly another motion, such as a turn, a slide or an approach to the slab.", "In RPBE the reactant lies above the free molecule at this structure, so barriers and rates from that state mean little there."], "doubts": ["Some of these results are doubtful; see the notes after them."], "notes_on_the_results": {"doubts": ["SiH3SiH2SiH2* on the clean face has a pose 0.38 eV lower in rev-vdW-DF2 that counts as broken, though its Si–H distance is only 2.06 Å, so its energy depends on where a bond is taken to end.", "In rev-vdW-DF2 2 of 4 starts of SiH3SiH2SiH2* on the clean face didn't stay as they were. The lowest of those became SiH3SiHSiH2* + H*, 0.38 eV below the given state, which may be short-lived."]}, "run_times": ["a search for a fragment's layers with the learned potential PET-MAD (244 atoms): 6,794 s on 16 vCPUs (AMD EPYC).", "anneals by molecular dynamics, and relaxations with a learned potential, and not DFT (204 atoms): 115 s on one shared H100.", "relaxations with a learned potential, and not DFT (204 atoms): 3 s on one shared H100.", "rev-vdW-DF2 relaxation of a slab in our DFT code, 4 runs (204 atoms): 220 to 486 s each on 16 vCPUs (AMD EPYC).", "rev-vdW-DF2 single point on a slab in our DFT code, with a search for lower electronic states, 3 runs (204 to 215 atoms): 369 to 734 s each on 32 vCPUs (AMD EPYC, Intel Xeon).", "a search for a fragment's poses with the learned potential PET-MAD (155 atoms): 873 s on 16 vCPUs (AMD EPYC).", "a search for a step's saddles with the learned potential PET-MAD, 2 runs (155 to 215 atoms): 2,977 to 4,605 s each on 16 vCPUs (AMD EPYC, Intel Xeon).", "a search for a fragment's poses among spectators with the learned potential PET-MAD (215 atoms): 1,101 s on 16 vCPUs (Intel Xeon).", "rev-vdW-DF2 search for a saddle and its ends in our DFT code, with the learned potential PET-MAD choosing the steps (215 atoms): 2,082 s on 16 vCPUs (AMD EPYC).", "r²SCAN+rVV10 single point on a slab in our DFT code, with a search for lower electronic states, 2 runs (204 to 215 atoms): 246 to 282 s each on 32 vCPUs (AMD EPYC).", "optB88-vdW single point on a slab in our DFT code, with a search for lower electronic states, 2 runs (204 to 215 atoms): 84 to 124 s each on 32 vCPUs (AMD EPYC, Intel Xeon).", "RPBE single point on a slab in our DFT code, with a search for lower electronic states, 2 runs (204 to 215 atoms): 75 to 81 s each on 32 vCPUs (AMD EPYC, Intel Xeon).", "rev-vdW-DF2 single point on a slab in our DFT code, with a search for lower electronic states (204 atoms): 80 s on 16 vCPUs (AMD EPYC).", "rev-vdW-DF2 force constants of an adsorbate by finite differences in our DFT code, 2 runs (215 atoms): 1,360 to 1,844 s each on 16 vCPUs (AMD EPYC, Intel Xeon)."]}